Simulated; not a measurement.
{"formula": "RbCuCdF6", "space_group": "Imma", "property": "orbital make-up of the electronic states", "method": {"name": "r²SCAN, with Löwdin's projections of the states", "program": "our DFT code", "known_error": "In our tests on 61 crystals, our DFT code and VASP agreed within 0.05 eV on a centre and 1 point on a share nine times in ten, but another choice of orbitals often changes a share by 10 to 60% of itself, and typically moves a centre by 0.1 eV, or by 0.3 for an early metal's d and 0.7 for a metal's p."}, "notes": ["Our DFT code projects the states on free atoms' orbitals, made orthogonal by Löwdin's method, and our own script averages over energy, so counts and shares are approximate.", "A shell's centre is the mean energy of the middle 80% of its filled states, over all its element's atoms, and its marks are the means around their 10% and 90% points. Its count includes its share of the bonds, so a formally empty shell has one too.", "What a shell has below the lowest energy that is counted, as in the 2s bands of N, O and F, is left out, so its count can be short.", "In our tests against measurement (in arXiv:1505.05245 and arXiv:2007.11150), r²SCAN put the d states of Zn and Cd 1.6 to 3.2 eV too high.", "Energies are from the valence-band top, and states are counted down to −12 eV, or −17 for Rb 4p and Cd 4d. A shell may have gaps between its marks, so its centre is a mean and needn't be a level. Weight in a distant band can pull a mark far out, and the centre too.", "The shares of the highest filled and the lowest empty state are means over any states that are degenerate with them. Those within 0.3 eV can differ, since a flatter band nearby can outweigh that state.", "The rest of the states lies in shells that aren't named, such as most elements' outer s, or in no orbital, as between the atoms. Most metals' empty p shells aren't projected on, so their neighbours' counts and shares take in part of that weight.", "These states are calculated without spin–orbit coupling, which would split Rb 4p.", "The remaining notes are on the crystal's structure and ground state.", "r²SCAN can choose the wrong magnetic order, or give one to a crystal that really has none."], "caution": "The crystal's structure or ground state is in some doubt; see the notes after the results.", "values": {"filled_shells": {"Rb 4p": {"electrons_per_atom": 6.0, "centre_eV": -7.19, "lower_mark_eV": -7.3, "upper_mark_eV": -7.0}, "Cu 3d": {"electrons_per_atom": 8.7, "centre_eV": -3.43, "lower_mark_eV": -5.7, "upper_mark_eV": -1.0}, "Cd 4d": {"electrons_per_atom": 9.9, "centre_eV": -5.12, "lower_mark_eV": -5.7, "upper_mark_eV": -2.9}, "F 2p": {"electrons_per_atom": 5.7, "centre_eV": -2.16, "lower_mark_eV": -5.0, "upper_mark_eV": -0.8}}, "shares_within_0.3_eV_of_the_valence_band_top_percent": {"F 2p": 71, "Cu 3d": 23, "Cd 4d": 4, "the rest": 2}, "shares_within_0.3_eV_of_the_conduction_band_bottom_percent": {"Cu 3d": 60, "F 2p": 37, "the rest": 3}, "shares_of_the_highest_filled_state_percent": {"F 2p": 72, "Cu 3d": 18, "Cd 4d": 8, "the rest": 1}, "shares_of_the_lowest_empty_state_percent": {"Cu 3d": 62, "F 2p": 34, "the rest": 3}}, "structure": {"cell": {"a": 7.471, "b": 7.302, "c": 9.976}, "sites": [["Rb", "4e", 0, 0.25, 0.6514], ["Cu", "4a", 0, 0, 0], ["Cd", "4c", 0.25, 0.25, 0.25], ["F", "4e", 0, 0.25, 0.0389], ["F", "4e", 0, 0.25, 0.3581], ["F", "16j", 0.177, 0.0181, 0.8674]], "relaxed_in": "r²SCAN", "starting_structure": "a calculated one from the Alexandria database"}, "ground_state": {"method": "r²SCAN", "program": "our DFT code", "energy_above_hull_meV_per_atom": 6, "magnetic_order": "antiferromagnetic"}, "notes_on_the_results": {"notes": ["The highest energy at which Rb 4p holds most of the states is −7.03 eV, with no empty range between that and the next filled states.", "The remaining notes are on the crystal's structure and ground state.", "Without a U, the gap in r²SCAN of a compound with moments on an open d shell can be several times too narrow."]}, "run_times": {"this_property": ["Our DFT code, r²SCAN single point with density of states (18 atoms, 5×5×5 k-mesh, 11×11×11 k-mesh for the density of states, spin-polarised): 2.6 min on 16 vCPUs (Intel Xeon)."]}}